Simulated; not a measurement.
{"formula": "Ba3As2P", "space_group": "P-62m", "property": "relaxed structure and formation energy", "method": {"name": "r²SCAN+rVV10", "program": "dft", "known_error": "On compounds with a large volume per atom in our tests, it missed measured formation enthalpies by 0.06 eV per atom and volumes by 1.7% on average. Its competing phases and elements may have used one too. Put on one zero, their energies agreed within 0.13 meV per atom in nine of ten, but about one magnetic run in fifty ended in another state."}, "notes": ["A learned potential took the relaxation's first steps, and DFT finished it. No distortion of lower symmetry was looked for, except any that an order of spins or orbitals brings, so the crystal may be unstable against one.", "The hull is built from a list of measured and predicted phases of these elements, in the same method. Most of those were relaxed by a learned potential and then loosely by DFT, which in a few left the potential's cell as it was.", "A label such as Ba1 counts that element's sites, in the structure's order.", "The formation energy is relative to bcc Ba, grey As and black P (measured enthalpies usually start from red P or else from white P, which lies higher).", "Our list of phases has no other structure of this formula, so none was compared."], "caution": "Some of these results are doubtful; see the notes after them.", "structure": {"cell": {"a": 8.61, "c": 6.492}, "sites": [["Ba", "3f", 0.2983, 0, 0], ["Ba", "3g", 0.6453, 0, 0.5], ["As", "4h", "1/3", "2/3", 0.1951], ["P", "2e", 0, 0, 0.3267]], "relaxed_in": "r²SCAN+rVV10", "before_relaxation": {"source": "a calculated one from the Open Quantum Materials Database", "space_group": "P-62m", "cell": {"a": 8.707, "c": 6.552}, "sites": [["Ba", "3f", 0.2992, 0, 0], ["Ba", "3g", 0.6472, 0, 0.5], ["As", "4h", "1/3", "2/3", 0.196], ["P", "2e", 0, 0, 0.327]]}}, "values": {"formation_energy_eV_per_atom": -1.287, "energy_above_hull_meV_per_atom": 9, "cohesive_energy_eV_per_atom": 4.01, "band_gap_eV": 0.61, "gap_is_direct": false, "least_direct_gap_eV": 0.72, "density_g_per_cm3": 4.72, "volume_Å3_per_atom": 34.74, "magnetic_order": "none", "dimensions_of_bonding": 3, "is_polar": false, "nearest_neighbours_Å": {"P–P": 2.25, "As–As": 2.53, "Ba–P": 3.25, "Ba–As": 3.29}, "neighbours": {"Ba1": "4 As at 3.29 Å and 2 P at 3.33 Å", "Ba2": "2 P at 3.25 Å and 4 As at 3.41 Å", "As": "1 As at 2.53 Å and 6 Ba (3 at 3.29 and 3 at 3.41 Å)", "P": "1 P at 2.25 Å and 6 Ba (3 at 3.25 and 3 at 3.33 Å)"}, "lowest_mixture_of_other_formulas": [{"formula": "Ba5As4", "space_group": "Cmce", "share_of_atoms": 0.562, "formation_energy_eV_per_atom": -1.375, "structure_is_by_analogy": true}, {"formula": "Ba3P4", "space_group": "Fdd2", "share_of_atoms": 0.292, "formation_energy_eV_per_atom": -1.186, "structure_is_from": "the Materials Project"}, {"formula": "Ba3As4", "space_group": "Fdd2", "share_of_atoms": 0.146, "formation_energy_eV_per_atom": -1.213, "structure_is_by_analogy": true}], "energy_above_that_mixture_meV_per_atom": 9}, "notes_on_the_results": {"notes": ["With a gap as narrow as this crystal's, r²SCAN+rVV10 can put the wrong valley lowest, as it does in Ge.", "Through its 4 As and 2 P, each Ba shares edges with 12 Ba, and corners with 6 Ba (Ba–P/As–Ba 161 to 167°).", "The relaxed crystal is itself among the listed phases, one from OQMD.", "No moments survive from a start with parallel spins.", "The band gap is indirect, from Γ to A. The least direct gap lies at A.", "At its size, the gap in r²SCAN+rVV10 is typically 20 to 40% too narrow, by our tests, and can be under half the real one."]}, "run_times": {"relaxation_and_ground_state": ["The learned potential PET-MAD, first guess at the structure, which DFT may not use (12 atoms): 13 s on 4 vCPUs (Intel Xeon).", "r²SCAN+rVV10 single point, 2 runs (12 atoms): 27 s (150 k-points) and 33 s (36 k-points, spin-polarised) on 4 vCPUs (AMD EPYC).", "r²SCAN+rVV10 relaxation (12 atoms, 80 k-points, 5 steps): 12 s on 16 vCPUs (AMD EPYC).", "r²SCAN+rVV10 single point with band energies (12 atoms, 80 k-points, bands at 64 k-points): 16 s on 16 vCPUs (AMD EPYC).", "r²SCAN+rVV10 single point with band energies, 2 runs (12 atoms, 80 k-points): 23 s (bands at 6 k-points) and 25 s (bands at 13 k-points) on 4 vCPUs (AMD EPYC).", "Together these used 16 vCPU-minutes."]}}